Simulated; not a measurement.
{"title": "Hydrogen abstraction by a radical, on AlN(10-10), with one NH₂ on each top Al and one H on each top N: first AlMe₃ monomer binds at N–H and loses Me as CH₄; and in this step the radical N takes a hydrogen from the grafted group's Me", "sort": "hydrogen abstraction by a radical", "process": "Steps of this sort occur in a plasma's half-cycle of atomic layer deposition. These molecules and this surface are one of many combinations that were calculated for comparison, and need not be a working process.", "equation": "N–AlMe₂* + N → N–AlMe(CH₂)* + NH", "notation": "A star marks what is bound to the surface. The atoms before a grafted atom count the surface's hydrogens that its ligands have taken, and it may be bonded to more. Me is methyl.", "surface": "AlN(10-10), with one NH₂ on each top Al and one H on each top N, carrying the product of N–H* + AlMe₃ → N–AlMe₂* + CH₄. Its Al atom is bonded to one N and one NH₂ of the face's own", "molecules": ["AlMe₃, trimethylaluminium (TMA)", "N, nitrogen atom"], "series": [{"series": "on AlN(10-10), with one NH₂ on each top Al and one H on each top N: first AlL₃ binds at N–H and loses L as HL; and in this step the radical N takes a hydrogen from the grafted group's L", "what_changes": "the ligand L", "here": "Me"}, {"series": "on AlN(10-10), with one NH₂ on each top Al and one H on each top N: first a precursor of Al binds at N–H and loses Me as CH₄; and in this step the radical N takes a hydrogen from the grafted group's Me", "what_changes": "the rest of the precursor", "here": "AlMe₃ monomer"}, {"series": "on AlN(10-10), with one NH₂ on each top Al and one H on each top N: first AlMe₃ monomer binds at N–H and loses Me as CH₄; and in this step the radical R takes a hydrogen from the grafted group's Me", "what_changes": "the radical R", "here": "N"}], "method": {"slab": "The slab was cut from the bulk crystal, with 4 bilayers and the same ending on its back. That and the lowest 2 bilayers are held. The best arrangements from annealing with the learned potential PET-MAD-S were at most 0.01 eV lower in DFT. The cell has r²SCAN+rVV10's own lattice constants. For this record DFT relaxed all but the 72 held atoms of the slab's 152 (Al₄₉C₂H₄₁N₆₀), in a periodic cell of 10.56 by 9.95 Å at 118° (0.93 nm²) that is 30 Å high. Any DFT that went into making the slab beforehand, as for its lattice constants, was done in our DFT code, another plane-wave PAW code.", "dft": "Plane-wave PAW DFT in VASP 6.6.1, with a cutoff of 500 eV, the Γ point alone, Gaussian smearing of 0.01 eV and a dipole correction. Each gas is one molecule in a box, at the same cutoff. The PAW datasets are VASP's Al, C_GW_new, H_GW and N_GW_new, whose projectors are applied in real space on slabs. Structures were converged on r²SCAN+rVV10's own forces, to 0.03 eV/Å unless a doubt says otherwise, by our optimiser, in which a learned potential only chooses the next point. Each energy is then a single point from a fresh start, with its total moment held at a whole number. Where a closed shell on a slab had orbitals that polarise easily, or a narrow gap, a start with opposed moments was tried too, and a triplet if that won, if the gap was narrow or, in r²SCAN+rVV10, if one atom had filled and empty levels close together. A molecule with a small gap was tried at other total moments. Other methods began from r²SCAN+rVV10's moments, and on a slab kept an open shell's total. The lowest state is given, and that search can miss a lower one. The values in HSE06-D3(BJ), rev-vdW-DF2 and RPBE are such single points on r²SCAN+rVV10's structures, and not those methods' own minima or saddles. RPBE has no dispersion term, so can put a state that dispersion binds, as it does a large adsorbed molecule, far too high. Short launches in RPBE start each run, seed its spins, and print the charges of r²SCAN+rVV10's orbitals, which they then hold still. Their energies and forces, of which VASP can warn, aren't used.", "search": "The radical was set down by rule at the 2 most open sites, and the path was sought in DFT from there, with no wider search. Each saddle has a negative curvature in DFT, and was followed down on both sides. Another path, or another reaction altogether, may exist.", "zero_point_terms": "They are harmonic, from the vibrations of 6 atoms at and around the reacting bonds, with all the others held. Each is for r²SCAN+rVV10's own states, and needn't suit a method whose value is between others. DFT's are from central differences of 0.03 Å, which soften the turning of an X–H, so that a free H₂'s or HF's reads up to about 200i cm⁻¹. "}, "known_errors": ["This sort of step hasn't been checked against measurements. Where 17 of our saddles' energies from the gas were set against experiments, mostly for small molecules on silicon and metals, r²SCAN+rVV10 was off by 0.38 eV on average (70% of their mean size), and too low in 16. On the same structures the error was 0.30 eV (55%) in rev-vdW-DF2, 0.28 eV (51%) in RPBE. These checks, and any counts of repeated searches, are from calculations in our DFT code, another code. On our DFT code's structures for 81 cases, VASP's barriers and energies differed from that code's by a mean 0.016 eV in r²SCAN+rVV10 (1.4% of their mean size), by 0.009 eV or less in HSE06-D3(BJ) and RPBE (under 1%), and by 0.031 eV in rev-vdW-DF2 (3%). In the 38 quickest of 64 cases that were repeated whole, r²SCAN+rVV10's values differed by a median 0.013 eV (1%). But three of those searches ended with another path or site, and had values up to fourfold, or 1.5 eV, apart.", "In our DFT code, a finer k-mesh moved barriers and reaction energies by under 0.01 eV on average (under 1%), and by 0.17 eV at most.", "Energies are electronic ones, extrapolated to no smearing, with no zero-point, thermal or entropy terms and no spin–orbit coupling. They hold for this slab and coverage, and the slab's size wasn't varied for this case."], "reacting_bonds": {"site_and_mechanism": "from a CH₃ bonded to one Al", "bonds_to_form": ["N153–H147"], "bonds_to_break": ["C145–H147"]}, "outcome": "One saddle was found on the path. The path's largest rise is from the path's start to the products apart.", "values": [{"quantity": "barrier", "definition": "The energy of the saddle less that of the path's start.", "eV": {"r²SCAN+rVV10": 0.68, "HSE06-D3(BJ)": 0.75, "rev-vdW-DF2": 0.61, "RPBE": 0.61}, "agreement": "The slab's 3 methods with dispersion span 0.14 eV, or 21% of r²SCAN+rVV10's value.", "zero_point_term_to_add_eV": {"r²SCAN+rVV10": -0.17}}, {"quantity": "saddle's energy from the gas", "definition": "The energy of the saddle less that of the reactants apart. It's negative where the saddle lies below the gas's level.", "eV": {"r²SCAN+rVV10": 0.58, "HSE06-D3(BJ)": 0.67, "rev-vdW-DF2": 0.49, "RPBE": 0.63}, "agreement": "The slab's 3 methods with dispersion agree on the sign, and span 0.18 eV, or 31% of r²SCAN+rVV10's value. RPBE, without dispersion, has the same sign as r²SCAN+rVV10.", "zero_point_term_to_add_eV": {"r²SCAN+rVV10": -0.16}}, {"quantity": "reverse barrier", "definition": "The energy of the saddle less that of the path's end.", "eV": {"r²SCAN+rVV10": 0.1, "HSE06-D3(BJ)": 0.14, "rev-vdW-DF2": 0.02, "RPBE": 0.11}, "agreement": "The slab's 3 methods with dispersion span 0.12 eV.", "zero_point_term_to_add_eV": {"r²SCAN+rVV10": -0.06}}, {"quantity": "largest rise", "definition": "Each method's own largest rise from one state to a later one, between the reactants and the products, among the states that it calculated. In r²SCAN+rVV10 it's from the path's start to the products apart.", "eV": {"r²SCAN+rVV10": 0.74, "HSE06-D3(BJ)": 0.75, "rev-vdW-DF2": 0.75, "RPBE": 0.63}, "agreement": "The slab's 3 methods with dispersion span 0.01 eV, or 1% of r²SCAN+rVV10's value.", "zero_point_term_to_add_eV": {"r²SCAN+rVV10": -0.16}}, {"quantity": "adsorption energy", "definition": "The energy of the path's start less that of the reactants apart. It's negative where the gas binds, before it reacts. That state is only where the aimed path led, and no other place was searched.", "eV": {"r²SCAN+rVV10": -0.1, "HSE06-D3(BJ)": -0.08, "rev-vdW-DF2": -0.12, "RPBE": 0.02}, "agreement": "The slab's 3 methods with dispersion agree on the sign, and span 0.04 eV.", "zero_point_term_to_add_eV": {"r²SCAN+rVV10": 0.01}}, {"quantity": "reaction energy", "definition": "The energy of the products apart less that of the reactants apart. It's negative where the step releases energy. The surface after was relaxed from this path's end, and may not be in its lowest form.", "eV": {"r²SCAN+rVV10": 0.64, "HSE06-D3(BJ)": 0.65, "rev-vdW-DF2": 0.63, "RPBE": 0.47}, "agreement": "The slab's 3 methods with dispersion agree on the sign, and span 0.02 eV, or 3% of r²SCAN+rVV10's value. RPBE, without dispersion, has the same sign as r²SCAN+rVV10.", "zero_point_term_to_add_eV": {"r²SCAN+rVV10": -0.15}}, {"quantity": "reaction energy before anything leaves", "definition": "The energy of the path's end less that of the reactants apart.", "eV": {"r²SCAN+rVV10": 0.47, "HSE06-D3(BJ)": 0.53, "rev-vdW-DF2": 0.47, "RPBE": 0.52}, "agreement": "The slab's 3 methods with dispersion agree on the sign, and span 0.06 eV, or 13% of r²SCAN+rVV10's value. RPBE, without dispersion, has the same sign as r²SCAN+rVV10.", "zero_point_term_to_add_eV": {"r²SCAN+rVV10": -0.1}}, {"quantity": "desorption energy of what leaves", "definition": "The energy of the products apart less that of the path's end. It includes the surface's relaxation afterwards, and no barrier to it was searched for.", "eV": {"r²SCAN+rVV10": 0.17, "HSE06-D3(BJ)": 0.13, "rev-vdW-DF2": 0.16, "RPBE": -0.05}, "agreement": "The slab's 3 methods with dispersion agree on the sign, and span 0.04 eV, or 24% of r²SCAN+rVV10's value. RPBE, without dispersion, has the opposite sign to r²SCAN+rVV10.", "zero_point_term_to_add_eV": {"r²SCAN+rVV10": -0.04}}], "rate_constants": {"about": "log₁₀ of rates in s⁻¹ over one saddle at one site, by harmonic transition-state theory. Each takes its method's energies, and r²SCAN+rVV10's quantum vibrations of the atoms that the zero-point terms cover, with those under 50 cm⁻¹ raised to that. The spread is that of the methods with dispersion. It isn't the whole error, since tunnelling, other paths, anharmonic motion and the other atoms' entropy are left out. None is given where a barrier is too low for the theory, or from a molecule that the method binds by under 3kT. They haven't been checked against measurements, and aren't rates of growth or etching.", "tables": [{"of": "From the gas over the saddle. It's for a free site and an ideal gas at 1 Torr, and holds while adsorbed molecules mostly desorb again. None is given where they would mostly fill the site.", "rates": [{"celsius": 100, "log10_per_second": {"r²SCAN+rVV10": -0.8, "HSE06-D3(BJ)": -2.0, "rev-vdW-DF2": 0.4, "RPBE": -1.5}, "spread_in_decades": 2.4}, {"celsius": 200, "log10_per_second": {"r²SCAN+rVV10": 0.5, "HSE06-D3(BJ)": -0.5, "rev-vdW-DF2": 1.4, "RPBE": -0.1}, "spread_in_decades": 1.9}, {"celsius": 300, "log10_per_second": {"r²SCAN+rVV10": 1.3, "HSE06-D3(BJ)": 0.5, "rev-vdW-DF2": 2.0, "RPBE": 0.8}, "spread_in_decades": 1.5}, {"celsius": 400, "log10_per_second": {"r²SCAN+rVV10": 1.9, "HSE06-D3(BJ)": 1.2, "rev-vdW-DF2": 2.5, "RPBE": 1.5}, "spread_in_decades": 1.3}]}, {"of": "From the path's start over the saddle. The molecule can desorb instead, so this doesn't rank gases by how readily they react.", "rates": [{"celsius": 100, "log10_per_second": {"r²SCAN+rVV10": null, "HSE06-D3(BJ)": null, "rev-vdW-DF2": 6.3, "RPBE": null}}]}, {"of": "Backwards from the path's end over the saddle. The molecule can desorb instead, so this doesn't rank gases by how readily they react.", "rates": [{"celsius": 100, "log10_per_second": {"r²SCAN+rVV10": 11.7, "HSE06-D3(BJ)": null, "rev-vdW-DF2": null, "RPBE": null}}, {"celsius": 200, "log10_per_second": {"r²SCAN+rVV10": 11.8, "HSE06-D3(BJ)": null, "rev-vdW-DF2": null, "RPBE": null}}]}]}, "notes": ["A separate search over sites and conformers found no product of this equation alone that lies more than 0.05 eV below this path's.", "HSE06-D3(BJ)'s exact exchange is on VASP's coarser grid (PRECFOCK = Fast). "], "states": {"about": "All of these are r²SCAN+rVV10's, unless a key names another method. An atom's number is its place in the cell, and a bonded neighbour is any atom within about 1.3 times the sum of the covalent radii, which at a saddle can be a mere contact. Energies count from the surface before the step, with any arriving gas far away. An imaginary wavenumber is from DFT's curvature along a direction that the optimiser's model gave, so its size is roughly a lower limit. Stiff vibrations are the harmonic ones above 1300 cm⁻¹, of the atoms around the reacting bonds alone. An atom's moment is that within its Voronoi cell. A slab's gap and edges are those of the whole thin slab at its k-points, surface states and underside included, so they aren't the material's own. Where a molecule has no bound empty level, its LUMO is a state of its box. The dipole is the whole cell's, and is positive where its positive end is on top. Bader's charges are from VASP's smooth valence density, in basins that critic2 found, and in tests lay up to 0.23 e from those of our DFT code (about 6% of Si's, and 10% of H's). ", "in_order": [{"state": "the surface before the step", "is": "a minimum", "lengths_Å": {"C145–H147": 1.1}, "stiff_vibrations_per_cm": [1434, 1458, 2976, 3034, 3071], "bonded_neighbours_Å": {"C145": "H146 1.09, H148 1.10, H147 1.10, Al144 2.00", "H147": "C145 1.10"}, "bader_charges_e": {"C145": -0.57, "H147": -0.06}, "gap_eV": {"r²SCAN+rVV10": 4.17, "HSE06-D3(BJ)": 4.93}, "band_edges_from_the_vacuum_eV": {"r²SCAN+rVV10": {"highest_filled": -5.53, "lowest_empty": -1.35}, "HSE06-D3(BJ)": {"highest_filled": -6.18, "lowest_empty": -1.25}}, "dipole_e_Å": -0.13}, {"state": "the arriving gas", "is": "an atom of N", "bonded_neighbours_Å": {"N153": "none"}, "bader_charges_e": {"N153": 0.0}, "moments_muB": {"molecule": 3.0, "N153": 3.0}}, {"state": "the path's start", "is": "a minimum", "energy_eV": -0.1, "lengths_Å": {"N153–H147": 3.05, "C145–H147": 1.1}, "stiff_vibrations_per_cm": [1432, 1456, 2978, 3033, 3069], "bonded_neighbours_Å": {"C145": "H146 1.09, H148 1.10, H147 1.10, Al144 2.00", "H147": "C145 1.10", "N153": "none"}, "bader_charges_e": {"C145": -0.56, "H147": -0.05, "N153": -0.03}, "moments_muB": {"cell": 3.0, "N153": 2.91}, "gap_eV": {"r²SCAN+rVV10": 2.23, "HSE06-D3(BJ)": 3.29}, "dipole_e_Å": -0.16}, {"state": "the saddle", "is": "a saddle", "energy_eV": 0.58, "lengths_Å": {"N153–H147": 1.19, "C145–H147": 1.48}, "angles_deg": {"C145–H147–N153": 177}, "imaginary_wavenumber_per_cm": 1048, "stiff_vibrations_per_cm": [1388, 3027, 3085], "bonded_neighbours_Å": {"C145": "H146 1.09, H148 1.10, Al144 1.99", "H147": "N153 1.19", "N153": "H147 1.19"}, "bader_charges_e": {"C145": -0.77, "H147": 0.29, "N153": -0.31}, "moments_muB": {"cell": 3.0, "N153": 2.17, "C145": 0.46, "H147": 0.17}, "gap_eV": {"r²SCAN+rVV10": 2.26, "HSE06-D3(BJ)": 3.34}, "dipole_e_Å": -0.32}, {"state": "the path's end", "is": "a minimum", "energy_eV": 0.47, "lengths_Å": {"N153–H147": 1.05, "C145–H147": 2.21}, "stiff_vibrations_per_cm": [1400, 3016, 3031, 3099], "bonded_neighbours_Å": {"C145": "H146 1.09, H148 1.10, Al144 1.98", "H147": "N153 1.05", "N153": "H147 1.05"}, "bader_charges_e": {"C145": -0.76, "H147": 0.38, "N153": -0.41}, "moments_muB": {"cell": 3.0, "N153": 1.86, "C145": 0.67, "H147": 0.19}, "gap_eV": {"r²SCAN+rVV10": 2.08, "HSE06-D3(BJ)": 3.13}, "dipole_e_Å": -0.28}, {"state": "the surface after the step", "is": "a minimum", "stiff_vibrations_per_cm": [1377, 3034, 3123], "bonded_neighbours_Å": {"C145": "H146 1.09, H148 1.10, Al144 1.97"}, "bader_charges_e": {"C145": -0.8}, "moments_muB": {"cell": 1.0, "C145": 0.68}, "gap_eV": {"r²SCAN+rVV10": 2.83, "HSE06-D3(BJ)": 3.61}, "band_edges_from_the_vacuum_eV": {"r²SCAN+rVV10": {"highest_filled": -5.35, "lowest_empty": -2.52}, "HSE06-D3(BJ)": {"highest_filled": -5.82, "lowest_empty": -2.22}}, "dipole_e_Å": -0.11}, {"state": "the leaving gas", "is": "a molecule of NH", "lengths_Å": {"N153–H147": 1.04}, "stiff_vibrations_per_cm": [3245], "bonded_neighbours_Å": {"H147": "N153 1.04", "N153": "H147 1.04"}, "bader_charges_e": {"H147": 0.36, "N153": -0.36}, "moments_muB": {"molecule": 2.0, "N153": 1.85, "H147": 0.15}, "homo_lumo_gap_eV": {"r²SCAN+rVV10": 5.09, "HSE06-D3(BJ)": 6.36}}]}, "structures": {"about": "Positions in Å of the reacting groups and the atoms that hold them, with the vacuum along +z. The slab is periodic in its plane, so two bonded atoms may be printed a cell apart. The minima and saddles are r²SCAN+rVV10's.", "the path's start": "Al144 1.83 6.54 19.44; C145 0.66 5.43 20.61; H146 -0.13 4.77 20.22; H147 0.18 6.11 21.32; H148 1.28 4.77 21.23; N153 -1.15 8.82 21.80", "the saddle": "Al144 1.83 6.53 19.43; C145 0.69 5.34 20.54; H146 -0.23 4.78 20.33; H147 0.13 6.39 21.42; H148 1.21 4.79 21.34; N153 -0.38 7.21 22.11", "the path's end": "Al144 1.84 6.53 19.42; C145 0.73 5.29 20.49; H146 -0.24 4.80 20.35; H147 -0.02 6.93 21.78; H148 1.15 4.92 21.43; N153 -0.48 7.81 22.14"}, "run_times": ["search for the lowest product with the learned potential PET-MAD and D3(BJ), 2 runs (153 to 157 atoms): 604 to 736 s each on 16 vCPUs (AMD EPYC).", "first guesses at the step's saddles with the learned potential PET-MAD and D3(BJ) (157 atoms): 791 s on 16 vCPUs (AMD EPYC).", "relaxations with a learned potential, and not DFT (152 atoms): 50 s on one shared H100.", "checks of the proposed structures with the learned potential PET-MAD and D3(BJ) (157 atoms): 49 s on 8 vCPUs (AMD EPYC).", "r²SCAN+rVV10 relaxation in VASP, with the learned potential PET-MAD choosing the steps, 11 runs (144 to 152 atoms): 242 to 1,124 s each on 32 vCPUs (AMD EPYC, Intel Xeon).", "r²SCAN+rVV10 single point in VASP, after a rough start in RPBE, 14 runs (144 to 153 atoms): 211 to 530 s each on 32 vCPUs (AMD EPYC, Intel Xeon).", "r²SCAN+rVV10 relaxation of a molecule in VASP, with the learned potential PET-MAD choosing the steps, 3 runs (1 to 13 atoms): 132 to 1,055 s each on 8 vCPUs (AMD EPYC).", "r²SCAN+rVV10 single point of a molecule in VASP, after a rough start in RPBE, 3 runs (1 to 13 atoms): 161 to 414 s each on 8 vCPUs (AMD EPYC, Intel Xeon).", "r²SCAN+rVV10 search for saddles and their ends in VASP, with the learned potential PET-MAD choosing the steps (153 atoms): 9,203 s on 32 vCPUs (AMD EPYC).", "rev-vdW-DF2 single point of a molecule in VASP, after a rough start in RPBE, 2 runs (1 to 2 atoms): 201 to 314 s each on 8 vCPUs (AMD EPYC).", "RPBE single point of a molecule in VASP, after a rough start in RPBE, 2 runs (1 to 2 atoms): 110 to 136 s each on 8 vCPUs (AMD EPYC, Intel Xeon).", "HSE06-D3(BJ) single point of a molecule in VASP, after a rough start in RPBE, 2 runs (1 to 2 atoms): 144 to 145 s each on 8 vCPUs (Intel Xeon).", "rev-vdW-DF2 single point in VASP, after a rough start in RPBE, 5 runs (151 to 153 atoms): 254 to 329 s each on 16 vCPUs (AMD EPYC, Intel Xeon).", "RPBE single point in VASP, after a rough start in RPBE, 5 runs (151 to 153 atoms): 215 to 350 s each on 16 vCPUs (AMD EPYC, Intel Xeon).", "HSE06-D3(BJ) single point in VASP, after a rough start in RPBE, 5 runs (151 to 153 atoms): 276 to 998 s each on 32 vCPUs (AMD EPYC, Intel Xeon).", "r²SCAN+rVV10 force constants by finite differences in VASP, 5 runs (151 to 153 atoms): 1,792 to 7,921 s each on 32 vCPUs (AMD EPYC, Intel Xeon).", "r²SCAN+rVV10 force constants by finite differences in VASP, 2 runs (1 to 2 atoms): 723 to 1,108 s each on 8 vCPUs (AMD EPYC, Intel Xeon)."]}